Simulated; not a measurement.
{"formula": "PbV2O6", "space_group": "Pnma", "property": "Bader charges", "method": {"name": "r²SCAN, with Bader's analysis of the density", "program": "our DFT code", "known_error": "In our tests on over 100 crystals, our DFT code's and VASP's mean charges of an element differed by 0.01 e in the median, and by about 0.3 e at most, in perchlorates, where our DFT code's match a calculation with all the electrons."}, "notes": ["Sites are numbered by element in the order of the structure's list, and are given only where an element's atoms differ by 0.05 e or more.", "A Bader charge is not an oxidation state: in a salt it's usually smaller, and in an alloy it also counts how the atoms share the space.", "Our own script averages the atoms' charges, and gives any maximum of the density on a bond between two like atoms of a non-metal or metalloid to those atoms.", "The values leave out spin–orbit coupling.", "The remaining notes are on the crystal's structure and ground state.", "A real form can lie above another if it is made at high pressure or temperature. DFT can also misrank two forms, as r²SCAN puts rutile above anatase, and hcp Co above bcc.", "In our tests on thirteen oxides of pentavalent V, the gap in r²SCAN was from 13% narrower than the measured one to 30% wider, and more often wider."], "caution": "The crystal's structure or ground state is in some doubt; see the notes after the results.", "values": {"mean_charges_e": {"Pb": 1.56, "V": 2.29, "O": -1.02}, "charges_of_unlike_sites_e": {"O1": -1.15, "O2": -1.0, "O3": -0.85, "O4": -1.16, "O5": -1.05, "O6": -0.94}, "mean_basin_volumes_Å3": {"Pb": 19.5, "V": 6.8, "O": 13.5}}, "structure": {"cell": {"a": 9.771, "b": 3.628, "c": 12.876}, "sites": [["Pb", "4c", 0.1319, 0.25, 0.1171], ["V", "4c", 0.0052, 0.25, 0.6318], ["V", "4c", 0.2396, 0.25, 0.4053], ["O", "4c", 0.0317, 0.25, 0.4041], ["O", "4c", 0.1726, 0.25, 0.6049], ["O", "4c", 0.2783, 0.25, 0.2842], ["O", "4c", 0.3113, 0.25, 0.928], ["O", "4c", 0.3904, 0.25, 0.4723], ["O", "4c", 0.4811, 0.25, 0.7419]], "relaxed_in": "r²SCAN", "starting_structure": "a calculated one from the Materials Project"}, "ground_state": {"method": "r²SCAN", "program": "our DFT code", "energy_above_hull_meV_per_atom": 11, "magnetic_order": "none"}, "notes_on_the_results": {"notes": ["The remaining notes are on the crystal's structure and ground state.", "Another structure of this formula, one from the Materials Project in space group C2/m, lies 7 meV per atom below the crystal."]}, "run_times": {"this_property": ["Our DFT code, r²SCAN single point with Bader charges (36 atoms, 84 k-points): 26 s on 16 vCPUs (AMD EPYC)."]}}